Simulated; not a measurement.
{"formula": "In2GeS", "space_group": "I-42d", "property": "band gap", "method": {"name": "HSE06, without phonons or spin–orbit coupling, but for the values that name the coupling", "program": "dft"}, "structure": {"cell": {"a": 5.978, "c": 12.266}, "sites": [["In", "8d", 0.2424, 0.25, 0.125], ["Ge", "4a", 0, 0, 0], ["S", "4b", 0, 0, 0.5]], "relaxed_in": "r²SCAN+rVV10", "starting_structure": "a calculated one from the Alexandria database"}, "values": {"band_gap_eV": 0.69, "gap_type": "direct", "valence_top_at": "Γ", "conduction_bottom_at": "Γ", "least_direct_gap_eV": 0.69, "band_gap_with_spin_orbit_eV": 0.67}, "ground_state": {"method": "r²SCAN+rVV10", "program": "dft", "energy_above_hull_meV_per_atom": 33, "band_gap_eV": 0.4, "magnetic_order": "none"}, "notes_on_the_results": {"notes": ["The gap with spin–orbit coupling is HSE06's, less the 0.02 eV that the coupling takes from the gap in r²SCAN on this structure."], "on_the_method": {"known_error": "In our tests on 27 semiconductors to which it gave under 1 eV, HSE06 missed the measured gap by 0.2 eV on average."}}, "run_times": {"this_property": ["HSE06 single point with band energies (8 atoms, 75 k-points, bands at 1 k-point): 58 s on 16 vCPUs (Intel Xeon).", "r²SCAN single point, 2 runs (8 atoms): 9 s (75 k-points) and 21 s (200 k-points) on 4 vCPUs (Intel Xeon).", "r²SCAN single point with band energies, 2 runs (8 atoms, 147 k-points): 16 s (bands at 10 k-points) and 39 s (bands at 70 k-points) on 4 vCPUs (Intel Xeon).", "r²SCAN+SOC single point with band energies (8 atoms, 75 k-points, with a search for the band edges): 88 s on 16 vCPUs (AMD EPYC).", "Together these used 45 vCPU-minutes.", "Of these, the runs added for a study of the band edges with spin–orbit coupling used 29 vCPU-minutes."]}}